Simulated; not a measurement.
{"formula": "Hf2Nb2Zn", "space_group": "I4/mmm", "property": "orbital make-up of the electronic states", "method": {"name": "r²SCAN, with Löwdin's projections of the states", "program": "our DFT code", "known_error": "In our tests on 61 crystals, our DFT code and VASP agreed within 0.05 eV on a centre and 1 point on a share nine times in ten, but another choice of orbitals often changes a share by 10 to 60% of itself, and typically moves a centre by 0.1 eV, or by 0.3 for an early metal's d and 0.7 for a metal's p."}, "notes": ["Our DFT code projects the states on free atoms' orbitals, made orthogonal by Löwdin's method, and our own script averages over energy, so counts and shares are approximate.", "A shell's centre is the mean energy of the middle 80% of its filled states, over all its element's atoms, and its marks are the means around their 10% and 90% points. Its count includes its share of the bonds, so a formally empty shell has one too.", "In our tests against measurement (in arXiv:1505.05245 and arXiv:2007.11150), r²SCAN put the d states of Zn and Cd 1.6 to 3.2 eV too high.", "Energies are from the Fermi level, and states are counted down to −17 eV. A shell may have gaps between its marks, so its centre is a mean and needn't be a level. Weight in a distant band can pull a mark far out, and the centre too.", "Densities of states are of both spins, and are converged to about 5%, except beside narrow peaks and in dips. Those at the Fermi level are averaged over about 0.1 eV, so beside a steep edge they take in its tail.", "The rest of the states lies in shells that aren't named, such as most elements' outer s, or in no orbital, as between the atoms. Most metals' empty p shells aren't projected on, so their neighbours' counts and shares take in part of that weight.", "These states are calculated without spin–orbit coupling, which would split Hf 5d."], "values": {"filled_shells": {"Hf 5d": {"electrons_per_atom": 3.2, "centre_eV": -1.71, "lower_mark_eV": -4.2, "upper_mark_eV": -0.3}, "Nb 4d": {"electrons_per_atom": 4.4, "centre_eV": -1.65, "lower_mark_eV": -3.2, "upper_mark_eV": -0.4}, "Zn 3d": {"electrons_per_atom": 9.9, "centre_eV": -7.23, "lower_mark_eV": -7.4, "upper_mark_eV": -7.1}}, "states_at_the_fermi_level_per_eV_per_atom": 1.04, "mean_states_per_eV_per_atom_in_ranges_from_the_fermi_level": {"−1.5 to 0 eV": 1.18, "−0.3 to 0 eV": 0.98, "0 to 0.3 eV": 0.92, "0 to 1.5 eV": 0.6}, "shares_at_the_fermi_level_percent": {"Hf 5d": 42, "Nb 4d": 38, "the rest": 20}, "states_at_the_fermi_level_per_eV_per_atom_of_its_element": {"Hf 5d": 1.09, "Nb 4d": 0.98, "Zn 3d": 0.023}}, "structure": {"cell": {"a": 3.358, "c": 16.661}, "sites": [["Hf", "4e", 0, 0, 0.4005], ["Nb", "4e", 0, 0, 0.2055], ["Zn", "2a", 0, 0, 0]], "relaxed_in": "r²SCAN", "starting_structure": "a calculated one from the Alexandria database"}, "ground_state": {"method": "r²SCAN", "program": "our DFT code", "energy_above_hull_meV_per_atom": 10, "magnetic_order": "none"}, "notes_on_the_results": {"notes": ["Within 1.5 eV of the Fermi level the density of states, per eV and atom and averaged over about 0.1 eV, is highest (1.58) at −1.05 eV. It stays above half of that from −1.58 to +0.28 eV, which reaches beyond those 1.5 eV. Within 1.5 eV of the Fermi level it is lowest (0.25) at +0.90 eV."]}, "run_times": {"this_property": ["Our DFT code, r²SCAN single point with density of states (5 atoms, 11×11×11 k-mesh, 20×20×20 k-mesh for the density of states): 18 s on 16 vCPUs (AMD EPYC)."]}}